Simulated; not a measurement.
{"molecule": "Co(O2CH)", "what": "How (formato)cobalt ionises, takes up an electron and breaks into ions, in the gas", "formula": "CHCoO2", "ligands": {"O2CH": "formato"}, "about": "Each species is calculated as one molecule in vacuum, in its lowest form found. Molecules are chosen to fill series, and some have never been made.", "series": ["The ions of M(O2CH), in the gas", "The ions of CoX, in the gas", "Ions by the loss of O2CH from M(O2CH), in the gas", "Ions by the loss of X from CoX, in the gas"], "method": {"program": "PySCF 2.15.1, with density fitting. Our own code converges most of its orbitals, by direct minimisation, moves the atoms, and does some of its sums in a faster order.", "structures": "Relaxed in ωB97X-D3(BJ) and def2-TZVP (def2-SVP on C and H past 12 atoms), with core potentials beyond Kr, and with diffuse s and p functions for an anion. Differences of its forces gave the harmonic vibrations. Hirshfeld's charges and spins rest on spherical, spin-restricted Hartree–Fock atoms in their ground configurations, with fractional fillings.", "search": "A neutral's shapes, conformers and spins were searched with the learned potential OrbMol-v2, and then with DFT. Each ion was relaxed in its likely spins, first in def2-SVP, from the neutral's structure, from forms that the potential proposed and, with up to 8 atoms, from stretched and bent ones. It's the lowest form that any start reached, even if its bonds changed. Other isomers weren't searched for, and may lie lower.", "energies": "Differences of single points on those structures, with all electrons and scalar relativity (X2C), in x2c-TZVPPall with diffuse s, p and d functions (on H, x2c-TZVPall with a diffuse s). Each electronic state is the lowest found in ωB97X-D3(BJ), and the other methods start from it. Open shells are unrestricted, and so is a singlet where that was found to lower it. The main method is ωB97M-V, whose VV10 term is added after convergence, and B2GP-PLYP is a double hybrid. Each species has the spin that is lowest in ωB97M-V, unless all three other functionals put another lower. PBE0, and r²SCAN more so, tend to spread a hole or an extra electron too widely, which makes such ions too stable. An anion counts only if it holds its electron, in ωB97M-V and at its own structure, since the energy of one that doesn't depends on the basis.", "CCSD(T)": "On BHandHLYP's determinant of the same state, in x2c-QZVPPall with diffuse s to f functions (on H, x2c-TZVPPall with diffuse s and p). The empty orbitals are cut to the natural ones with fillings over about 10⁻⁴, and MP2 adds the rest. The valence is correlated, with the outer core of groups 1 to 12 and the filled d shell of groups 13 and 14. It isn't extrapolated to a complete basis.", "shared_terms": "Every method's value includes the same spin–orbit shift, from two-component X2C with Boettger's screening, in a split-valence basis, with 30% exact and 70% non-collinear Slater exchange, whose spin part is scaled where a transition metal's spin would otherwise change. In tests that scaling itself lowered a state by up to 0.14 eV (2% of an ionisation energy), and which states had it isn't recorded. The shift can also miss much of a degenerate level's lowering, which matters most in small radicals of heavy metals. Adiabatic values and thresholds are for 0 K, with the same unscaled zero-point energies. Vertical ones have none. An affinity is positive where the anion lies below the neutral.", "neutrals_whose_search_was_refined_in_PBE0-D3(BJ)_in_dft": ["O2CH"]}, "checks_against_measurements": ["On 24 measured vertical ionisation energies of transition metals' compounds (d⁰ and d¹⁰ halides and oxides, metallocenes and two carbonyls), ωB97M-V is off by a mean of 0.22 eV (2.3%), which passes the limit of 5% that was set beforehand, as do its trends. It had no case like this one, so this counts as unchecked.", "On 23 measured adiabatic ionisation energies of transition metals' compounds (small oxides, carbonyls, Cp compounds and three monofluorides), ωB97M-V is off by a mean of 0.22 eV (2.9%), which passes the limit of 5% that was set beforehand, as do its trends. It had no case like this one, so this counts as unchecked.", "On 36 measured adiabatic electron affinities of transition metals' compounds (mostly oxides and carbonyls, with only two halides), ωB97M-V is off by a mean of 0.20 eV (9.8%), which passes the limit of 12% that was set beforehand, as do its trends. It had no case like this one, so this counts as unchecked.", "On 14 measured vertical detachment energies (two thirds of them of metal halides' closed-shell anions), ωB97M-V is off by a mean of 0.13 eV (2.7%), but that is too few to judge. It gave no value for 1 more. Its mean signed error is -2.0%, and its largest is 0.22 eV. Its differences between related molecules are 17% off, and 5 of the 5 that are clearly not zero have the right sign. The other methods' mean errors are PBE0-D3(BJ) 11.1% on 14, r²SCAN-D4 15.0% on 14, B2GP-PLYP-D3(BJ) 5.4% on 14, CCSD(T) 1.2% on 14.", "On 16 measured thresholds of dissociative ionisation (of halomethanes, three hydrides and three carbonyls), ωB97M-V is off by a mean of 0.25 eV (2.1%), which passes the limit of 3% that was set beforehand, as do its trends. It had no case like this one, so this counts as unchecked.", "Vertical affinities and the other thresholds have no check of their own."], "check_of_the_search": "120 of these molecules, of up to 25 atoms, were drawn at random and calculated again from other starts, with twice the search. Of 63 main-group ones, 59 kept their ionisation energies and adiabatic affinity within 0.05 eV (about 0.5% of an ionisation energy), and in 1 a value changed by over 0.2 eV or only one search found the ion. Of 57 with a transition metal, 54 kept their ionisation energies and adiabatic affinity within 0.05 eV (about 0.5% of an ionisation energy), and in none a value changed by over 0.2 eV or only one search found the ion.", "check_in_a_second_code": "Psi4 1.11 repeated ωB97M-V's single points for 56 small molecules drawn at random, from its own first guess and with no search for the electronic state. Of 99 adiabatic ionisation energies and affinities, 88 agree within 0.02 eV (about 0.2% of an ionisation energy, or 1% of an affinity), and 9 differ by over 0.1 eV. In 8 of those Psi4's total energies are the higher, as they would be if it stopped in a higher state. The median difference is 0.3 meV. ", "doubts": ["Some of these results are doubtful; see the notes after them."], "ionisation": {"vertical_ionisation_energy": {"eV": {"ωB97M-V": 7.89, "PBE0-D3(BJ)": 7.75, "r²SCAN-D4": 7.85, "B2GP-PLYP-D3(BJ)": 7.46, "CCSD(T)": 7.81}, "agreement": "They agree on its sign, and span 0.43 eV (5% of ωB97M-V's).", "of_which_eV": {"spin–orbit": 0.05}}, "adiabatic_ionisation_energy": {"eV": {"ωB97M-V": 7.66, "PBE0-D3(BJ)": 7.53, "r²SCAN-D4": 7.63, "B2GP-PLYP-D3(BJ)": 7.26, "CCSD(T)": 7.55}, "agreement": "They agree on its sign, and span 0.40 eV (5% of ωB97M-V's).", "of_which_eV": {"zero-point": 0.02, "spin–orbit": 0.05}}, "the_ion's_relaxation_from_the_neutral's_structure_in_ωB97M-V_eV": -0.24, "the_orbital_that_is_emptied_in_ωB97M-V": {"percent_on": {"Co 3d": 79, "Co 4s": 17}, "rms_radius_Å": 1.1, "without_that_electron_it_is_a": "quartet"}}, "attachment": {"vertical_electron_affinity": {"eV": {"ωB97M-V": 0.91, "PBE0-D3(BJ)": 1.02, "r²SCAN-D4": 1.15, "B2GP-PLYP-D3(BJ)": 1.2, "CCSD(T)": 1.1}, "agreement": "They agree on its sign, and span 0.29 eV (32% of ωB97M-V's).", "of_which_eV": {"spin–orbit": -0.05}}, "adiabatic_electron_affinity": {"the_ion_is": "rearranged", "eV": {"ωB97M-V": 1.2, "PBE0-D3(BJ)": 1.32, "r²SCAN-D4": 1.37, "B2GP-PLYP-D3(BJ)": 1.56, "CCSD(T)": 1.32}, "agreement": "They agree on its sign, and span 0.36 eV (30% of ωB97M-V's).", "of_which_eV": {"zero-point": 0.03, "spin–orbit": -0.04}}, "anion's_vertical_detachment_energy": {"the_ion_is": "rearranged", "eV": {"ωB97M-V": 1.78, "PBE0-D3(BJ)": 1.86, "r²SCAN-D4": 1.95, "B2GP-PLYP-D3(BJ)": 2.03, "CCSD(T)": 2.06}, "agreement": "They agree on its sign, and span 0.28 eV (16% of ωB97M-V's).", "of_which_eV": {"spin–orbit": -0.08}}, "the_ion's_relaxation_from_the_neutral's_structure_in_ωB97M-V_eV": -0.26, "the_extra_electron's_orbital_in_the_relaxed_anion_in_ωB97M-V": {"percent_on": {"Co 4s": 75, "O 2p": 6, "beyond the free atoms' filled and partly filled shells": 14}, "rms_radius_Å": 2.0, "without_that_electron_it_is_a": "triplet"}, "notes": ["Co(O2CH)⁻ has 1 stretched or broken Co–O bond (3.23 Å).", "A spectrum is unlikely to show the adiabatic value, since that form is so unlike the neutral, and a barrier may lie between them.", "In the search's def2-SVP, the lowest form with the neutral's bonds is a quartet 0.1 eV higher, which may not be a minimum."]}, "breaking": {"a_threshold_is": "The least energy that an electron has to bring, for two parts at rest in their lowest forms. An ion can appear later than that, since no barrier or rate of breaking is calculated, and attachment happens only at the molecule's resonances, which aren't calculated either. A negative threshold means that the step gives out energy. To break a bond into neutrals or an ion pair, an electron usually has to excite the molecule first, which can take several eV more than the energy given. Only the breaks that are listed were calculated, and another, such as one within a ligand or the loss of H2 or HX, may need less.", "breaks": [{"parts": [{"species": "Co", "name": "cobalt atom", "spins": {"Co": "quartet", "Co⁺": "triplet", "Co⁻": "triplet"}, "in_ωB97M-V_eV": {"adiabatic ionisation energy": 7.25, "adiabatic electron affinity": 1.0}}, {"species": "O2CH", "name": "the neutral radical of the formato ligand", "spins": {"O2CH": "doublet", "O2CH⁺": "singlet", "O2CH⁻": "singlet"}, "in_ωB97M-V_eV": {"adiabatic ionisation energy, to O2CH⁺ (rearranged)": 7.45, "adiabatic electron affinity": 3.5}, "notes": ["O2CH⁺ has 1 stretched or broken C–H bond (1.91 Å) and 1 new O–H contact at a bonding distance (0.99 Å).", "In the search's def2-SVP, the lowest form with the neutral's bonds is a triplet 4.2 eV higher, which may not be a minimum."]}], "thresholds": [{"bond dissociation energy at 0 K": "Co(O2CH) → Co + O2CH", "eV": {"ωB97M-V": 4.19, "PBE0-D3(BJ)": 3.74, "r²SCAN-D4": 3.67, "B2GP-PLYP-D3(BJ)": 3.52, "CCSD(T)": 4.29}, "agreement": "They agree on its sign, and span 0.77 eV (18% of ωB97M-V's).", "of_which_eV": {"zero-point": -0.14, "spin–orbit": 0.05}}, {"dissociative ionisation": "e⁻ + Co(O2CH) → Co⁺ + O2CH + 2 e⁻", "eV": {"ωB97M-V": 11.44, "PBE0-D3(BJ)": 11.36, "r²SCAN-D4": 11.65, "B2GP-PLYP-D3(BJ)": 10.94, "CCSD(T)": 11.69}, "agreement": "They agree on its sign, and span 0.75 eV (7% of ωB97M-V's).", "of_which_eV": {"zero-point": -0.14, "spin–orbit": -0.01}, "dissociation_energy_of_Co(O2CH)⁺_into_these_in_ωB97M-V_eV": 3.78}, {"dissociative ionisation": "e⁻ + Co(O2CH) → Co + O2CH⁺ (rearranged) + 2 e⁻", "eV": {"ωB97M-V": 11.64, "PBE0-D3(BJ)": 11.39, "r²SCAN-D4": 11.47, "B2GP-PLYP-D3(BJ)": 10.88, "CCSD(T)": 11.71}, "agreement": "They agree on its sign, and span 0.83 eV (7% of ωB97M-V's).", "of_which_eV": {"zero-point": -0.04, "spin–orbit": 0.05}, "dissociation_energy_of_Co(O2CH)⁺_into_these_in_ωB97M-V_eV": 3.98}, {"dissociative attachment": "e⁻ + Co(O2CH) → Co⁻ + O2CH", "eV": {"ωB97M-V": 3.19, "PBE0-D3(BJ)": 2.87, "r²SCAN-D4": 2.76, "B2GP-PLYP-D3(BJ)": 2.66, "CCSD(T)": 3.23}, "agreement": "They agree on its sign, and span 0.57 eV (18% of ωB97M-V's).", "of_which_eV": {"zero-point": -0.14, "spin–orbit": 0.05}, "dissociation_energy_of_Co(O2CH)⁻_into_these_in_ωB97M-V_eV": 4.4}, {"dissociative attachment": "e⁻ + Co(O2CH) → Co + O2CH⁻", "eV": {"ωB97M-V": 0.7, "PBE0-D3(BJ)": 0.41, "r²SCAN-D4": 0.47, "B2GP-PLYP-D3(BJ)": -0.09, "CCSD(T)": 0.72}, "agreement": "They disagree on its sign, and span 0.81 eV (116% of ωB97M-V's).", "of_which_eV": {"zero-point": -0.08, "spin–orbit": 0.05}, "dissociation_energy_of_Co(O2CH)⁻_into_these_in_ωB97M-V_eV": 1.9}, {"ion pair": "e⁻ + Co(O2CH) → Co⁺ + O2CH⁻ + e⁻", "eV": {"ωB97M-V": 7.95, "PBE0-D3(BJ)": 8.03, "r²SCAN-D4": 8.44, "B2GP-PLYP-D3(BJ)": 7.33, "CCSD(T)": 8.12}, "agreement": "They agree on its sign, and span 1.11 eV (14% of ωB97M-V's).", "of_which_eV": {"zero-point": -0.08, "spin–orbit": -0.01}}]}], "notes": ["In ωB97M-V the lowest dissociative ionisation here is e⁻ + Co(O2CH) → Co⁺ + O2CH + 2 e⁻, at 11.44 eV. Another is lower in r²SCAN-D4 and B2GP-PLYP-D3(BJ).", "In ωB97M-V the lowest dissociative attachment here is e⁻ + Co(O2CH) → Co + O2CH⁻, at 0.70 eV. It's the lowest in the other methods too."]}, "structures": [{"species": "Co(O2CH)", "spin": "triplet", "⟨S²⟩_in_ωB97M-V": 2.1, "spins_relaxed": ["singlet", "triplet", "quintet"], "starts_relaxed": {"by the learned potential": 58, "by DFT": 15}, "in_ωB97X-D3(BJ)": {"parts": [{"part": "Co", "count": 1, "Hirshfeld_charge_e": 0.36, "Hirshfeld_spin": 1.94}, {"part": "O2CH", "count": 1, "distances_Å": {"Co–O": [2.04, 2.086]}, "Hirshfeld_charge_e": -0.36, "Hirshfeld_spin": 0.06}], "angles_degrees": {"O–Co–O": [65]}, "zero_point_energy_eV": 0.634, "harmonic_wavenumbers_cm⁻¹": "253 294 362 817 1080 1333 1411 1616 3058", "atoms_Å": "Co 0.000 0.000 0.000; O 1.799 0.856 0.438; C 2.307 -0.301 0.351; O 1.618 -1.315 0.078; H 3.388 -0.415 0.523"}}, {"species": "Co(O2CH)⁺", "spin": "quartet", "⟨S²⟩_in_ωB97M-V": 3.76, "spins_relaxed": ["doublet", "quartet"], "starts_relaxed": {"by the learned potential": 32, "by DFT": 6}, "in_ωB97X-D3(BJ)": {"parts": [{"part": "Co", "count": 1, "Hirshfeld_charge_e": 1.0, "Hirshfeld_spin": 2.71}, {"part": "O2CH", "count": 1, "distances_Å": {"Co–O": [1.936, 1.936]}, "Hirshfeld_charge_e": 0.0, "Hirshfeld_spin": 0.29}], "angles_degrees": {"O–Co–O": [68]}, "zero_point_energy_eV": 0.65, "harmonic_wavenumbers_cm⁻¹": "355 366 458 855 1087 1273 1407 1505 3175", "atoms_Å": "Co 0.000 0.000 0.000; O -1.080 0.814 1.386; C -1.413 -0.359 1.753; O -0.911 -1.320 1.085; H -2.089 -0.531 2.594"}}, {"species": "Co(O2CH)⁻", "spin": "quartet", "⟨S²⟩_in_ωB97M-V": 3.77, "spins_relaxed": ["doublet", "quartet"], "electronic_energies_of_other_low_spins_over_this_one_eV": {"doublet": {"ωB97M-V": 0.52, "PBE0-D3(BJ)": 0.57, "r²SCAN-D4": 0.56, "B2GP-PLYP-D3(BJ)": 0.28, "note": "This is a mixture of spins (⟨S²⟩ is 1.73 in ωB97M-V), so the pure doublet's gap may differ much."}}, "starts_relaxed": {"by the learned potential": 18, "by DFT": 6}, "in_ωB97X-D3(BJ)": {"parts": [{"part": "Co", "count": 1, "Hirshfeld_charge_e": -0.38, "Hirshfeld_spin": 2.93}, {"part": "O2CH", "count": 1, "distances_Å": {"Co–O": [2.007, 3.225]}, "Hirshfeld_charge_e": -0.62, "Hirshfeld_spin": 0.07}], "angles_degrees": {"O–Co–O": [44]}, "zero_point_energy_eV": 0.603, "harmonic_wavenumbers_cm⁻¹": "76 165 335 760 1072 1352 1403 1708 2853", "atoms_Å": "Co 0.000 0.000 0.000; O 2.747 1.545 0.686; C 2.838 0.329 0.548; O 1.918 -0.519 0.282; H 3.843 -0.145 0.662"}}], "notes_on_the_results": {"doubts": ["The double hybrid lies 0.62 eV outside the other functionals' range for e⁻ + Co(O2CH) → Co⁺ + O2CH⁻ + e⁻. Either side may be wrong, as where one determinant describes a species badly.", "In the reference determinant of B2GP-PLYP-D3(BJ), Co(O2CH) is a mixture of spins (⟨S²⟩ is 2.97, against 2.00 for a pure triplet), which makes B2GP-PLYP-D3(BJ) less sure.", "In B2GP-PLYP-D3(BJ), Co(O2CH) slid away from the electronic state that it started in.", "In the reference determinant of CCSD(T), Co(O2CH) at the anion's structure is a mixture of spins (⟨S²⟩ is 2.82, against 2.00 for a pure triplet), which makes CCSD(T) and B2GP-PLYP-D3(BJ) less sure.", "In B2GP-PLYP-D3(BJ), Co(O2CH) at the anion's structure slid away from the electronic state that it started in."]}, "run_times": ["search over shapes, conformers and spins, with the learned potential OrbMol-v2 (5 atoms): 24 s on 4 vCPUs (AMD EPYC).", "ωB97X-D3(BJ) relaxations of a neutral species, with its vibrations, and its single points in four functionals and with spin–orbit coupling, and its ions at that structure, its Hartree–Fock orbitals and its dipole in small fields, in PySCF, 3 runs (1 to 5 atoms): 77 to 1,457 s each on 4 vCPUs (AMD EPYC).", "CCSD(T) in a quadruple-zeta basis, in PySCF, 6 runs (5 atoms): 225 to 658 s each on 16 vCPUs (AMD EPYC).", "search over the ions' shapes, conformers and spins, with the learned potential OrbMol-v2, 2 runs (4 to 5 atoms): 23 to 30 s each on 4 vCPUs (AMD EPYC).", "ωB97X-D3(BJ) relaxations of a cation, with its vibrations, and its single points in four functionals and with spin–orbit coupling, in PySCF, 3 runs (1 to 5 atoms): 26 to 838 s each on 4 vCPUs (AMD EPYC).", "ωB97X-D3(BJ) relaxations of an anion, with its vibrations, and its single points in four functionals and with spin–orbit coupling, in PySCF, 3 runs (1 to 5 atoms): 38 to 1,000 s each on 4 vCPUs (AMD EPYC).", "CCSD(T) in a quadruple-zeta basis, in PySCF, 6 runs (1 to 4 atoms): 13 to 82 s each on 4 vCPUs (AMD EPYC)."]}